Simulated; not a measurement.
{"formula": "NbV2Al", "space_group": "P4/mmm", "property": "Bader charges", "method": {"name": "r²SCAN, with Bader's analysis of the density", "program": "our DFT code", "known_error": "In our tests on over 100 crystals, our DFT code's and VASP's mean charges of an element differed by 0.01 e in the median, and by about 0.3 e at most, in perchlorates, where our DFT code's match a calculation with all the electrons."}, "notes": ["A Bader charge is not an oxidation state: in a salt it's usually smaller, and in an alloy it also counts how the atoms share the space.", "Our own script averages the atoms' charges, and gives any maximum of the density on a bond between two like atoms of a non-metal or metalloid to those atoms.", "Electrons between the atoms, as in an electride, count as an atom's unless the density has a maximum there.", "The remaining notes are on the crystal's structure and ground state.", "r²SCAN can give a metal moments that are too large, or that the real one lacks, and can choose the wrong order.", "r²SCAN's large moments on V made several metals' volumes over 5% too large in our tests."], "structure": {"cell": {"a": 4.342, "c": 3.293}, "sites": [["Nb", "1a", 0, 0, 0], ["V", "2e", 0, 0.5, 0.5], ["Al", "1c", 0.5, 0.5, 0]], "relaxed_in": "r²SCAN", "starting_structure": "a calculated one from the Alexandria database"}, "values": {"mean_charges_e": {"Nb": -0.12, "V": 0.18, "Al": -0.24}, "mean_basin_volumes_Å3": {"Nb": 18.4, "V": 14.0, "Al": 15.7}}, "ground_state": {"method": "r²SCAN", "program": "our DFT code", "energy_above_hull_meV_per_atom": 76, "magnetic_order": "antiferromagnetic"}, "notes_on_the_results": {"notes": ["The remaining notes are on the crystal's structure and ground state.", "The crystal lies 76 meV per atom above another structure of this formula, one built by analogy with a form of Mn₂NbAl, in space group Fm-3m."]}, "run_times": {"this_property": ["Our DFT code, r²SCAN single point with Bader charges (8 atoms, 720 k-points, spin-polarised): 49 s on 4 vCPUs (AMD EPYC)."]}}